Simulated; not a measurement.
{"formula": "BaEr2CuO5", "space_group": "Pnma", "property": "relaxed structure and ground state", "method": {"name": "revPBE", "program": "our DFT code", "in_general": "The crystal is relaxed with density functional theory in our DFT code, a plane-wave PAW code, using revPBE, a GGA functional, with spin. DFT starts from a learned potential's guess (PET-MAD or PET-OMat) where that lies near the starting structure, and from the starting structure too where the guess goes far. A few collinear magnetic orders are tried wherever a moment survives, and the relaxation keeps the starting symmetry unless such an order lowers it. All this is at 0 K, for perfectly ordered crystals, without zero-point energy, spin–orbit coupling, a Hubbard U or long-range dispersion forces.", "caveats": ["Holding 4f in the core can leave false steps in formation energy against La and Lu, which keep it in the valence. We haven't measured them in revPBE. A frozen 4f shell overstates the lanthanides' contraction. In our r²SCAN tests against measured cells, insulators' volumes were typically 2% too large with Pr or Nd and 1 to 2% too small with Dy to Tm, against 0.5% too large with Y, La or Lu.", "Our PAW files hold the 4f electrons of Er in the core, as those of a trivalent ion, so its 4f moments and levels are left out unless a method treats that shell by name."]}, "notes": ["Er is calculated as trivalent, with its 4f electrons held in the core, so their moment and levels are left out. Its PAW file is pslibrary's, regenerated by Quantum ESPRESSO 7.5's atomic code with an added f projector that was set by agreement with VASP.", "Holding 4f in the core can leave false steps in formation energy against La and Lu, which keep it in the valence. We haven't measured them in revPBE. A frozen 4f shell overstates the lanthanides' contraction. In our r²SCAN tests against measured cells, insulators' volumes were typically 2% too large with Pr or Nd and 1 to 2% too small with Dy to Tm, against 0.5% too large with Y, La or Lu."], "values": {"volume_Å3_per_atom": 14.04, "density_g_per_cm3": 8.09, "formation_energy_eV_per_atom": -2.554, "band_gap_eV": 0.86, "least_direct_gap_eV": 0.86, "magnetic_order_without_4f_moments": "antiferromagnetic", "net_spin_moment_without_4f_moments_μB_per_formula_unit": 0.0, "largest_atomic_spin_moment_without_4f_moments_μB": 0.54}, "structure": {"cell": {"a": 12.23, "b": 5.699, "c": 7.251}, "sites": [["Ba", "4c", 0.0953, 0.25, 0.0676], ["Er", "4c", 0.2139, 0.25, 0.612], ["Er", "4c", 0.4264, 0.25, 0.8966], ["Cu", "4c", 0.3387, 0.25, 0.2792], ["O", "4c", 0.401, 0.25, 0.5868], ["O", "8d", 0.069, -0.0042, 0.6579], ["O", "8d", 0.2284, 0.0028, 0.3561]], "relaxed_in": "revPBE", "starting_structure": "a measured one from the Crystallography Open Database", "before_relaxation": {"space_group": "Pnma", "cell": {"a": 12.12, "b": 5.613, "c": 7.093}, "sites": [["Ba", "4c", 0.096, 0.25, 0.0719], ["Er", "4c", 0.2113, 0.25, 0.6164], ["Er", "4c", 0.427, 0.25, 0.8973], ["Cu", "4c", 0.3408, 0.25, 0.284], ["O", "4c", 0.4084, 0.25, 0.5609], ["O", "8d", 0.0834, 0.0063, 0.6685], ["O", "8d", 0.2197, 0.0004, 0.3371]]}}, "measured": ["Measured at an unlisted temperature: a = 12.120 Å, b = 5.613 Å and c = 7.093 Å (Kan et al., Journal of the European Ceramic Society 21, 2593, 2001; COD 1526526). The relaxed volume is 4.7% larger. In the measured cell, the relaxed fractional coordinates put every atom within 0.21 Å of its measured place. One Ba atom's 5 nearest O in the measured crystal lie at a mean of 2.73 Å, and in the relaxed one the same atoms lie at a mean of 2.87 Å. Either the calculation or the measurement may be at fault, since published coordinates are often much less sure than the cell."], "notes_on_the_results": {"notes": ["Relaxed BaEr₂CuO₅: space group Pnma, 36 atoms in the primitive cell, 14.04 Å³ per atom, 8.09 g/cm³", "Neighbours: Ba has 11 O at 2.63 to 3.32 Å and 2 Cu at 3.33 and 3.35 Å. Er1 has 7 O at 2.30 to 2.39 Å. Er2 has 7 O at 2.27 to 2.40 Å and 1 Cu at 2.97 Å. Cu has 5 O (2 at 2.00, 2 at 2.03 and 1 at 2.36 Å) and 2 Er at 2.86 and 2.97 Å [CuO₅ square pyramid]. O1 has 2 Er at 2.27 and 2.30 Å, 1 Cu at 2.36 Å and 3 Ba (1 at 2.63 and 2 at 2.85 Å). O2 and O3 have 1 Cu at 2.00 to 2.03 Å, 3 Er at 2.30 to 2.40 Å and 2 Ba at 3.00 to 3.32 Å. The shortest Er–Er distance is 3.32 Å, Ba–Er 3.61 Å and Ba–Ba 3.81 Å.", "DFT ends in this structure both from the starting structure and from a learned potential's guess.", "Formation energy: −2.554 eV per atom, from bcc Ba (space group Im-3m), hcp Er (space group P6_3/mmc), fcc Cu (space group Fm-3m) and O₂ molecules.", "Magnetism: antiferromagnetic, with no net moment. Spins are opposed in half of the Cu–Cu pairs at 5.10 Å and in all at 5.70 Å. The spins form alternating (011) layers, 4.5 Å apart. The moments within atomic spheres, whose radii are about 0.4 of each atom's shortest bond and so grow with it, are Cu ±0.54, O2 ±0.09, O3 ±0.09 μB. Er's 4f moment is left out, since its 4f electrons are held in the core.", "This is the lowest state found from 14 collinear starts. On the structure relaxed from parallel spins, rougher runs with fewer k-points give the states these energies in meV per Cu, by the share of Cu–Cu pairs that are opposed: this order (half at 5.10 Å, half at 5.83 Å, none at 6.13 Å and all at 7.25 Å), −18.7; half at 5.10 Å, half at 5.83 Å, none at 6.13 Å and none at 7.25 Å, −18.7; half at 5.10 Å, half at 5.83 Å, half at 6.13 Å and all at 7.25 Å, −13.9; half at 5.10 Å, half at 5.83 Å, half at 6.13 Å and none at 7.25 Å, −13.8; all at 5.10 Å, none at 5.83 Å, all at 6.13 Å and none at 7.25 Å, −11.0; parallel, 0. With the full k-points, and relaxed only where that promised a gain, this state lies 19.3 meV per Cu below parallel spins. Relaxing this order promised next to no gain, so its structure is the one to which the parallel start relaxed. The list leaves out further states, from −13.7 up.", "Band gap (revPBE): 0.86 eV, direct. That is in the zone of the magnetic cell, which is twice as large as the crystal's primitive cell and folds its bands."]}, "run_times": {"this_calculation": ["The learned potential PET-OMat, first guess at the structure, which DFT may not use (36 atoms): 9 s on 4 vCPUs (Intel Xeon).", "Our DFT code, revPBE single point, 10 runs (36 atoms): from 22 s (24 k-points, light settings) to 2.0 min (24 k-points, spin-polarised) on 4 vCPUs (Intel Xeon), summing to 15 min.", "Our DFT code, revPBE single point, 15 runs (spin-polarised): from 10 s (36 atoms, 24 k-points, light settings) to 2.2 min (72 atoms, 48 k-points) on 16 vCPUs, summing to 9.9 min.", "Our DFT code, revPBE relaxation, 2 runs (36 atoms, spin-polarised): 4.3 min (48 k-points, 7 steps) and 6.0 min (24 k-points, 8 steps) on 16 vCPUs (Intel Xeon).", "Our DFT code, revPBE single point with band energies, 3 runs (72 atoms, 48 k-points, spin-polarised): from 91 s (bands at 10 k-points) to 7.0 min (bands at 48 k-points) on 16 vCPUs (AMD EPYC), summing to 13 min.", "Together these used 10 vCPU-hours."]}}